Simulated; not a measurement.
{"formula": "Ag5Zn2Sn", "space_group": "I4/mmm", "property": "relaxed structure and formation energy", "method": {"name": "r²SCAN", "program": "dft", "known_error": "On alloys and other crystals with few anions or none in our tests, it missed measured formation enthalpies by 0.05 eV per atom and volumes by 1.5% on average. Its competing phases and elements may have used any of our builds. Put on one zero, their energies agreed within 0.13 meV per atom in nine of ten, but about one magnetic run in fifty ended in another state."}, "notes": ["DFT took every step of the relaxation. No distortion of lower symmetry was looked for, except any that an order of spins or orbitals brings, so the crystal may be unstable against one.", "The values with spin–orbit coupling rest on a further run, with no atom moved. All the others leave it out.", "The hull is built from a list of measured and predicted phases of these elements, in the same method. Most of those were relaxed by a learned potential and then loosely by DFT, which in a few left the potential's cell as it was.", "In our tests the cohesive energies of 22 transition metals missed by 0.4 eV per atom on average, and a compound carries its elements' errors in proportion.", "The states at the Fermi level are averaged over about 0.1 eV.", "A label such as Ag1 counts that element's sites, in the structure's order.", "The formation energy is relative to fcc Ag, hcp Zn and grey Sn.", "Our list of phases has no other structure of this formula, so none was compared.", "r²SCAN puts grey tin, the reference for Sn, about 0.1 eV per atom too far below white tin, the metal (against the real difference in Mehl et al., arXiv:2010.07168). So a metal's formation energy can be about 0.1 eV too high for each Sn atom, as our fit to measured intermetallics also finds, with a wide scatter. That changes its energy above the hull only where elemental Sn is a competing phase."], "caution": "Some of these results are doubtful; see the notes after them.", "values": {"formation_energy_eV_per_atom": 0.067, "energy_above_hull_meV_per_atom": 95, "cohesive_energy_eV_per_atom": 2.5, "band_gap_eV": 0.0, "states_at_fermi_level_per_eV_per_atom": 0.26, "unenhanced_sommerfeld_coefficient_mJ_per_K2_per_mol_of_atoms": 0.6, "density_g_per_cm3": 9.41, "volume_Å3_per_atom": 17.39, "magnetic_order": "none", "formation_energy_with_spin_orbit_eV_per_atom": 0.068, "band_gap_with_spin_orbit_eV": 0.0, "states_at_fermi_level_with_spin_orbit_per_eV_per_atom": 0.25, "dimensions_of_bonding": 3, "is_polar": false, "nearest_neighbours_Å": {"Ag–Ag": 2.83, "Ag–Sn": 2.83, "Ag–Zn": 2.83}, "neighbours": {"Ag1": "8 Ag at 2.83 Å, 2 Sn at 3.12 Å and 4 Zn at 3.34 Å", "Ag2": "8 Ag (2 at 2.83, 2 at 3.12 and 4 at 3.34 Å), 2 Sn at 2.83 Å and 4 Zn at 2.83 Å", "Zn": "10 Ag (8 at 2.83 and 2 at 3.34 Å), 2 Zn at 3.12 Å and 2 Sn at 3.34 Å", "Sn": "10 Ag (8 at 2.83 and 2 at 3.12 Å) and 4 Zn at 3.34 Å"}, "lowest_mixture_of_other_formulas": [{"formula": "Ag2Zn", "space_group": "P-62m", "share_of_atoms": 0.75, "formation_energy_eV_per_atom": -0.038, "structure_is_from": "Alexandria"}, {"formula": "Ag", "share_of_atoms": 0.125}, {"formula": "Sn", "share_of_atoms": 0.125}], "energy_above_that_mixture_meV_per_atom": 95, "lower_form_from_a_second_start": {"space_group": "I4/mmm", "cell": {"a": 5.811, "c": 8.207}, "sites": [["Ag", "2a", 0, 0, 0], ["Ag", "8f", 0.25, 0.25, 0.25], ["Zn", "4c", 0, 0.5, 0], ["Sn", "2b", 0, 0, 0.5]]}}, "structure": {"cell": {"a": 6.682, "c": 6.232}, "sites": [["Ag", "2a", 0, 0, 0], ["Ag", "8f", 0.25, 0.25, 0.25], ["Zn", "4c", 0, 0.5, 0], ["Sn", "2b", 0, 0, 0.5]], "relaxed_in": "r²SCAN", "before_relaxation": {"source": "a calculated one from the Alexandria database", "space_group": "I4/mmm", "cell": {"a": 6.831, "c": 6.189}, "sites": [["Ag", "2a", 0, 0, 0], ["Ag", "8f", 0.25, 0.25, 0.25], ["Zn", "4c", 0, 0.5, 0], ["Sn", "2b", 0, 0, 0.5]]}}, "notes_on_the_results": {"notes": ["Started from a learned potential's guess instead, DFT relaxes the crystal into another form, with space group I4/mmm and 17.32 Å³ per atom, which is 11 meV per atom lower, and which the energy above the hull doesn't count.", "Neighbours in that form: Ag1 has 8 Ag at 2.90 Å and 4 Zn at 2.91 Å [cuboctahedron]. Ag2 has 6 Ag (2 at 2.90 and 4 at 2.91 Å), 4 Zn at 2.90 Å and 2 Sn at 2.90 Å [cuboctahedron]. Zn has 10 Ag (8 at 2.90 and 2 at 2.91 Å) and 2 Sn at 2.91 Å [cuboctahedron]. Sn has 8 Ag at 2.90 Å and 4 Zn at 2.91 Å [cuboctahedron].", "The other values and the later notes are of the crystal, and not of that form.", "No lower state came from starting with parallel spins."]}, "run_times": {"relaxation_and_ground_state": ["The learned potential PET-MAD, first guess at the structure, which DFT may not use (8 atoms): 10 s on 4 vCPUs (Intel Xeon).", "r²SCAN single point, 10 runs (8 atoms): from 7 s (6×6×6 k-mesh, light settings) to 17 s (600 k-points) on 4 vCPUs (Intel Xeon), summing to 2.1 min.", "r²SCAN relaxation, 3 runs (8 atoms): from 12 s (5×5×5 k-mesh, 4 steps) to 23 s (7×7×7 k-mesh, 6 steps) on 4 vCPUs (Intel Xeon), summing to 54 s.", "r²SCAN relaxation (8 atoms, 600 k-points, 7 steps): 18 s on 16 vCPUs (Intel Xeon).", "r²SCAN single point with band energies (8 atoms, 7×7×7 k-mesh, bands at 150 k-points): 21 s on 4 vCPUs (Intel Xeon).", "r²SCAN single point with density of states (8 atoms, 5×5×5 k-mesh, 10×10×10 k-mesh for the density of states): 15 s on 4 vCPUs (Intel Xeon).", "r²SCAN+SOC single point with density of states (8 atoms, 5×5×5 k-mesh, 10×10×10 k-mesh for the density of states): 8 s on 16 vCPUs (AMD EPYC).", "Together these used 22 vCPU-minutes."]}}